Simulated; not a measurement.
{"formula": "CrFeP", "space_group": "Pnma", "property": "magnetic ordering temperature, exchange couplings and magnons", "method": {"name": "r²SCAN linear response, with a classical Monte Carlo", "program": "The DFT code and UppASD 6.0.2"}, "notes": ["The spins are turned slightly, with all the electrons free to relax, and the energy is mapped on E = −Σ J e·e over pairs of unit vectors, so a positive J favours parallel spins.", "The magnons are from linear spin-wave theory without anisotropy.", "The Curie–Weiss temperature is much rougher than an ordering temperature, and can have the wrong sign where couplings compete.", "A coupling's neighbours are the number of such pairs that an atom of its first site has, on average.", "The remaining notes are on the crystal's structure and ground state.", "r²SCAN's large moments can open a gap in a chalcogenide or pnictide of Fe, Co or Ni that is really a metal, as FeSe is, though a real gap may also be over twice as wide.", "r²SCAN can choose the wrong magnetic order, or give one to a crystal that really has none."], "values": {"neel_temperature_K": 807, "mean_field_temperature_K": 1200, "curie_weiss_temperature_K": -1250, "model_keeps_the_order": true, "magnon_bandwidth_meV": 262, "fastest_magnon_speed_km_per_s": 73, "slowest_magnon_speed_km_per_s": 34, "mean_spins_with_what_they_induce_μB": {"Cr": 2.75, "Fe": 0.28}, "chief_couplings": [{"pair": "Fe–Fe", "distance_Å": 2.6, "neighbours": 2, "spins": "opposed", "J_meV": -1.4}, {"pair": "Cr–Fe", "distance_Å": 2.65, "neighbours": 1, "spins": "opposed", "J_meV": -8.1}, {"pair": "Cr–Fe", "distance_Å": 2.66, "neighbours": 2, "spins": "parallel", "J_meV": -2.9}, {"pair": "Cr–Fe", "distance_Å": 2.7, "neighbours": 1, "spins": "parallel", "J_meV": 10.6}, {"pair": "Cr–Fe", "distance_Å": 2.75, "neighbours": 2, "spins": "opposed", "J_meV": -1.8}, {"pair": "Cr–Cr", "distance_Å": 2.92, "neighbours": 2, "spins": "opposed", "J_meV": -68.0}, {"pair": "Cr–Cr", "distance_Å": 3.09, "neighbours": 2, "spins": "opposed", "J_meV": -51.1}, {"pair": "Cr–Cr", "distance_Å": 4.63, "neighbours": 2, "spins": "opposed", "J_meV": -33.7}, {"pair": "Cr–Cr", "distance_Å": 5.85, "neighbours": 2, "spins": "parallel", "J_meV": -5.3}, {"pair": "Cr–Cr", "distance_Å": 5.85, "neighbours": 2, "spins": "opposed", "J_meV": 3.3}]}, "structure": {"cell": {"a": 5.854, "b": 3.576, "c": 6.566}, "sites": [["Cr", "4c", 0.0211, 0.25, 0.175], ["Fe", "4c", 0.1443, 0.25, 0.563], ["P", "4c", 0.2752, 0.25, 0.876]], "relaxed_in": "r²SCAN", "starting_structure": "a measured one from the Crystallography Open Database"}, "ground_state": {"method": "r²SCAN", "program": "dft", "energy_above_hull_meV_per_atom": 0, "magnetic_order": "antiferromagnetic"}, "notes_on_the_results": {"notes": ["In this calculation it is an insulator.", "All of one atom's couplings add up to: Cr +323, Fe +14.4 meV. In such a sum each counts as positive where it favours this order. The model fades them out between 7 and 14 Å, and each sum is of the faded ones, though the chief couplings are given whole. In the model, parallel spins lie 171 meV per spin above this order, with the structure held.", "In the model this order is stable against every small turn, so no spiral, canting or other order lies lower.", "The response is on a k-mesh of 250 points, with a smearing of 0.05 eV.", "With the same couplings, quantum spins that all had one S would have mean-field and Curie–Weiss temperatures (S + 1)/S times as large as these classical ones. But the model's moments differ in size, and if the real spins do too, no such factor holds.", "For Cr, Mn, Fe and Ni, r²SCAN's couplings are usually too strong (judging by Alaei et al., arXiv:2504.15764). Classical spins order too low, which partly hides that in the temperature."]}, "run_times": {"this_property": ["r²SCAN single point (12 atoms, 108 k-points, spin-polarised, light settings): 31 s on 4 vCPUs (AMD EPYC).", "r²SCAN single point with exchange couplings (12 atoms, 250 k-points, spin-polarised): 3.9 min on 16 vCPUs (Intel Xeon).", "UppASD, classical Heisenberg Monte Carlo temperature scan with the model's ground state and spin waves (8 spins and 2,696 couplings per cell, supercells of some thousands of spins): 5.1 min on 2 vCPUs (AMD EPYC).", "Together these used 74 vCPU-minutes."]}}